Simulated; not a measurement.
{"formula": "CaAc4S7", "space_group": "Cm", "property": "orbital make-up of the electronic states", "method": {"name": "r²SCAN+rVV10, with Löwdin's projections of the states", "program": "our DFT code", "known_error": "In our tests on 61 crystals, our DFT code and VASP agreed within 0.05 eV on a centre and 1 point on a share nine times in ten, but another choice of orbitals often changes a share by 10 to 60% of itself, and typically moves a centre by 0.1 eV, or by 0.3 for an early metal's d and 0.7 for a metal's p."}, "notes": ["Our DFT code projects the states on free atoms' orbitals, made orthogonal by Löwdin's method, and our own script averages over energy, so counts and shares are approximate.", "A shell's centre is the mean energy of the middle 80% of its filled states, over all its element's atoms, and its marks are the means around their 10% and 90% points. Its count includes its share of the bonds, so a formally empty shell has one too.", "Energies are from the valence-band top, and states are counted down to −12 eV, or −17 for Ac 6d and S 3p. A shell may have gaps between its marks, so its centre is a mean and needn't be a level. Weight in a distant band can pull a mark far out, and the centre too.", "The shares of the highest filled and the lowest empty state are means over any states that are degenerate with them. Those within 0.3 eV can differ, since a flatter band nearby can outweigh that state.", "The rest of the states lies in shells that aren't named, such as most elements' outer s, or in no orbital, as between the atoms. Most metals' empty p shells aren't projected on, so their neighbours' counts and shares take in part of that weight.", "The empty d shell of Ca is projected on for the shares, and not for the counts.", "The d shells of Ca and Ac are wide enough to take in part of the neighbours' states, so their weight in the filled states can be too high.", "The f shell of Ac is empty in the free atom, so its count is mixed in from other states, and its weight in the filled states depends much on the projection.", "r²SCAN puts the empty f levels of Ac too low, so their share of the lowest empty states can be too high.", "The values leave out spin–orbit coupling.", "The remaining notes are on the crystal's structure and ground state.", "The gap in r²SCAN+rVV10 is typically 20 to 30% too narrow, by our tests."], "structure": {"cell": {"a": 13.917, "b": 4.185, "c": 12.176, "beta": 106}, "sites": [["Ca", "2a", 0, 0, 0], ["Ac", "2a", 0.1197, 0, 0.4172], ["Ac", "2a", 0.2276, 0, 0.8568], ["Ac", "2a", 0.4286, 0, 0.6307], ["Ac", "2a", 0.8143, 0, 0.2253], ["S", "2a", 0.077, 0, 0.6374], ["S", "2a", 0.16, 0, 0.1959], ["S", "2a", 0.3867, 0, 0.0748], ["S", "2a", 0.4596, 0, 0.3783], ["S", "2a", 0.5986, 0, 0.9104], ["S", "2a", 0.7796, 0, 0.4746], ["S", "2a", 0.8532, 0, 0.7818]], "relaxed_in": "r²SCAN+rVV10", "starting_structure": "a calculated one from the Alexandria database"}, "values": {"filled_shells": {"Ac 6d": {"electrons_per_atom": 1.7, "centre_eV": null, "lower_mark_eV": null, "upper_mark_eV": -1.0}, "Ac 5f": {"electrons_per_atom": 0.5, "centre_eV": -2.33, "lower_mark_eV": -10.7, "upper_mark_eV": -0.5}, "S 3p": {"electrons_per_atom": 4.7, "centre_eV": -1.51, "lower_mark_eV": -2.7, "upper_mark_eV": -0.6}}, "shares_within_0.3_eV_of_the_valence_band_top_percent": {"S 3p": 87, "Ac 5f": 6, "Ac 6d": 3, "Ca 3d": 1, "the rest": 3}, "shares_within_0.3_eV_of_the_conduction_band_bottom_percent": {"Ac 6d": 80, "S 3p": 7, "Ac 5f": 5, "Ca 3d": 4, "the rest": 5}, "shares_of_the_highest_filled_state_percent": {"S 3p": 90, "Ac 5f": 7, "Ac 6d": 1, "the rest": 2}, "shares_of_the_lowest_empty_state_percent": {"Ac 6d": 81, "S 3p": 6, "Ca 3d": 5, "Ac 5f": 3, "the rest": 5}}, "ground_state": {"method": "r²SCAN+rVV10", "program": "our DFT code", "energy_above_hull_meV_per_atom": 67, "magnetic_order": "none"}, "notes_on_the_results": {"notes": ["Part of Ac 6d lies far down, among the s bands, which pull its lower mark down to −11.6 eV, and can pull its centre too, which comes out at −3.44 eV, so neither is given as a value."]}, "run_times": {"this_property": ["Our DFT code, r²SCAN+rVV10 single point with density of states, 2 runs (12 atoms, 147 k-points, 980-point k-mesh for the density of states): 3.9 to 6.2 min each on 16 vCPUs (Intel Xeon).", "Of these, the runs added for the analysis of the shells (methods run: r²SCAN+rVV10) used 62 vCPU-minutes.", "Of these, the runs added for the analysis of the band edges (methods run: r²SCAN+rVV10) used 99 vCPU-minutes.", "A calculation may also rest on runs that weren't added for it."]}}